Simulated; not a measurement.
{"formula": "TiFeC", "space_group": "P-62m", "property": "a calculation that gave no result", "of": {"calculation": "magnetocrystalline anisotropy", "settings": {"functional": "r2SCAN", "self-consistent": false}}, "method": {"name": "magnetocrystalline anisotropy, for the crystal as relaxed in r²SCAN", "program": "dft"}, "notes": ["The remaining notes are on the crystal's structure and ground state.", "r²SCAN puts the magnetic metals Cr, Fe and Co too low in energy beside many of their compounds, so one that has been made can seem unstable, most of all where that element is among its competing phases.", "A non-collinear magnetic order, of which none was calculated, may be lower.", "r²SCAN can give a metal moments that are too large, or that the real one lacks, and can choose the wrong order."], "structure": {"cell": {"a": 5.729, "c": 3.033}, "sites": [["Ti", "3f", 0.4109, 0, 0], ["Fe", "3g", 0.7554, 0, 0.5], ["C", "1a", 0, 0, 0], ["C", "2d", "1/3", "2/3", 0.5]], "relaxed_in": "r²SCAN", "starting_structure": "a calculated one from the Open Quantum Materials Database"}, "ground_state": {"method": "r²SCAN", "program": "dft", "energy_above_hull_meV_per_atom": 260, "magnetic_order": "antiferromagnetic"}, "notes_on_the_results": {"notes": ["The anisotropy is not settled, since the spins' response to spin–orbit coupling comes out unstable. An unstable response may be the method's fault, or the calculated collinear order may be no minimum."]}, "run_times": {"this_calculation": ["r²SCAN single point with force-theorem magnetic anisotropy, stopped by an error, 3 runs (18 atoms, 240 k-points, spin-polarised): 2.9 to 6.3 min each on 16 vCPUs (Intel Xeon), summing to 13 min."]}}